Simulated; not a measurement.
{"formula": "Sr3Y3MgTe8", "space_group": "R-3m", "property": "orbital make-up of the electronic states", "method": {"name": "r²SCAN+rVV10, with Löwdin's projections of the states", "program": "our DFT code", "known_error": "In our tests on 61 crystals, our DFT code and VASP agreed within 0.05 eV on a centre and 1 point on a share nine times in ten, but another choice of orbitals often changes a share by 10 to 60% of itself, and typically moves a centre by 0.1 eV, or by 0.3 for an early metal's d and 0.7 for a metal's p."}, "notes": ["Our DFT code projects the states on free atoms' orbitals, made orthogonal by Löwdin's method, and our own script averages over energy, so counts and shares are approximate.", "A shell's centre is the mean energy of the middle 80% of its filled states, over all its element's atoms, and its marks are the means around their 10% and 90% points. Its count includes its share of the bonds, so a formally empty shell has one too.", "Energies are from the Fermi level, and states are counted down to −17 eV. A shell may have gaps between its marks, so its centre is a mean and needn't be a level. Weight in a distant band can pull a mark far out, and the centre too.", "Densities of states are of both spins, and are converged to about 5%, except beside narrow peaks and in dips. Those at the Fermi level are averaged over about 0.1 eV, so beside a steep edge they take in its tail.", "The rest of the states lies in shells that aren't named, such as most elements' outer s, or in no orbital, as between the atoms. Most metals' empty p shells aren't projected on, so their neighbours' counts and shares take in part of that weight.", "The empty d shell of Sr is projected on for the shares, and not for the counts.", "The d shells of Sr and Y are wide enough to take in part of the neighbours' states, so their weight in the filled states and at the Fermi level can be too high.", "These states are calculated without spin–orbit coupling, which would split Te 5p."], "values": {"filled_shells": {"Y 4d": {"electrons_per_atom": 1.9, "centre_eV": null, "lower_mark_eV": null, "upper_mark_eV": -1.0}, "Te 5s": {"electrons_per_atom": 1.8, "centre_eV": -11.89, "lower_mark_eV": -12.6, "upper_mark_eV": -11.4}, "Te 5p": {"electrons_per_atom": 5.0, "centre_eV": -3.51, "lower_mark_eV": -4.8, "upper_mark_eV": -2.2}}, "states_at_the_fermi_level_per_eV_per_atom": 0.24, "mean_states_per_eV_per_atom_in_ranges_from_the_fermi_level": {"−1.5 to 0 eV": 0.044, "−0.3 to 0 eV": 0.2, "0 to 0.3 eV": 0.31, "0 to 1.5 eV": 0.45}, "shares_at_the_fermi_level_percent": {"Y 4d": 62, "Sr 4d": 26, "Te 5p": 6, "the rest": 5}, "states_at_the_fermi_level_per_eV_per_atom_of_its_element": {"Sr 4d": 0.31, "Y 4d": 0.74, "Te 5s": 0.001, "Te 5p": 0.028}}, "structure": {"cell": {"a": 8.844, "c": 22.606}, "sites": [["Sr", "9d", 0.5, 0, 0.5], ["Y", "9e", 0.5, 0, 0], ["Mg", "3a", 0, 0, 0], ["Te", "6c", 0, 0, 0.256], ["Te", "18h", 0.1653, 0.8347, 0.0753]], "relaxed_in": "r²SCAN+rVV10", "starting_structure": "a calculated one from the Alexandria database"}, "ground_state": {"method": "r²SCAN+rVV10", "program": "our DFT code", "energy_above_hull_meV_per_atom": 50, "magnetic_order": "none"}, "notes_on_the_results": {"notes": ["Part of Y 4d lies far down, among the s bands, which pull its lower mark down to −9.9 eV, and can pull its centre too, which comes out at −3.94 eV, so neither is given as a value.", "Within 1.5 eV of the Fermi level the density of states, per eV and atom and averaged over about 0.1 eV, is highest (0.81) at +1.45 eV. Unaveraged, it is under 0.002, as in a gap or a very light band, from about −1.69 to −0.49 eV.", "The remaining notes are on the crystal's structure and ground state.", "The ground state's Fermi level lies about 0.5 eV above a gap of about 1.2 eV, with 1 electron between them for every 15 atoms."]}, "run_times": {"this_property": ["Our DFT code, r²SCAN+rVV10 single point with density of states, 2 runs (15 atoms, 5×5×5 k-mesh, 9×9×9 k-mesh for the density of states): 36 to 64 s each on 16 vCPUs.", "Of these, the runs added for the analysis of the shells (methods run: r²SCAN+rVV10) used 9.6 vCPU-minutes.", "Of these, the runs added for the analysis of the Fermi level (methods run: r²SCAN+rVV10) used 17 vCPU-minutes.", "A calculation may also rest on runs that weren't added for it."]}}